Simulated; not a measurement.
{"formula": "Cs3WCl2F6", "space_group": "C2/m", "property": "magnetic ordering temperature, exchange couplings and magnons", "method": {"name": "r²SCAN+U (U = 3 eV on W) fit to collinear orders' energies, with a classical Monte Carlo", "program": "The DFT code and UppASD 6.0.2", "known_error": "On oxides and fluorides with a U it was mostly too low, and came within a quarter of the measured ordering temperature for 7 of 9 in our first test but only 1 of 11 in a second, where it gave 0.1 to 2 times the measured one, and it was far too high for a ferromagnetic iodide."}, "notes": ["These values belong to the calculated collinear order, which may well not be the real one, and another order would have others.", "The couplings are from the energies of collinear orders, with the relaxed crystal held. 10 runs were made, in cells of up to 24 atoms. The k-meshes have 12 to 27 points.", "The model leaves out anisotropy, which can hold a collinear order against a small gain.", "The Curie–Weiss temperature is much rougher than an ordering temperature, and can have the wrong sign where couplings compete.", "A coupling's neighbours are the number of such pairs that an atom of its first site has, on average.", "With the same couplings, quantum spins S would have mean-field and Curie–Weiss temperatures (S + 1)/S times as large as these classical ones.", "With a U the couplings and magnons may still be too strong. Classical spins order too low, which can hide that in the temperature.", "The values leave out spin–orbit coupling.", "The remaining notes are on the crystal's structure and ground state.", "The gap in r²SCAN+U may be too narrow, but a U on Mo or W can also open a gap in a crystal that is really a metal.", "The magnetic orders were compared without spin–orbit coupling, which is strong on W, and can change which is lowest.", "r²SCAN+U can choose the wrong magnetic order, or give one to a crystal that really has none.", "A U can give moments to a compound with one d electron that really has none, as it does the metal SrVO₃, and VO₂, whose ions really pair."], "caution": "Some of these results are doubtful; see the notes after them.", "structure": {"cell": {"a": 16.821, "b": 8.341, "c": 5.092, "beta": 90.69}, "sites": [["Cs", "2a", 0, 0, 0], ["Cs", "4f", 0.25, 0.25, 0.5], ["W", "2d", 0, 0.5, 0.5], ["Cl", "4i", 0.1956, 0, 0.9935], ["F", "4i", 0.3939, 0, 0.364], ["F", "8j", 0.035, 0.3316, 0.2772]], "relaxed_in": "r²SCAN+U (U = 3 eV on W)", "starting_structure": "a calculated one from the Alexandria database"}, "values": {"curie_temperature_K": null, "mean_field_temperature_K": null, "curie_weiss_temperature_K": -0.14, "model_keeps_the_order": false, "magnon_bandwidth_meV": null, "mean_spins_with_what_they_induce_μB": {"W": 1.0}, "chief_couplings": [{"pair": "W–W", "distance_Å": 5.09, "neighbours": 2, "J_meV": -0.02}, {"pair": "W–W", "distance_Å": 9.39, "neighbours": 4, "J_meV": 0.0}]}, "ground_state": {"method": "r²SCAN+U", "program": "dft", "energy_above_hull_meV_per_atom": 52, "magnetic_order": "ferromagnetic", "kind_of_order_is_decided_in_this_method": false}, "notes_on_the_results": {"notes": ["They are fitted to E = −Σ J e·e over pairs of unit vectors, so a positive J favours parallel spins. There are 3 couplings, out to 9.4 Å, which take in those of longer bonds. Of the couplings, 1 is too small to tell from none, and taken as none. The fit misses the energies by 0.00 meV per spin, where those energies span 0.04 meV per spin.", "All of one atom's couplings add up to: W −0.04 meV.", "Cooled in UppASD, the model ends in another collinear order, 0.04 meV per spin below this order. In that state the W–W pairs at 5.09 Å that are parallel in this order have a mean cosine of −1.00, and the W–W pairs at 9.39 Å that are parallel in this order have a mean cosine of −1.00.", "In a classical Monte Carlo (UppASD) the cooled state orders at 0.03 K, against 0.14 K in mean field. Since that state isn't the collinear order that was calculated, neither of its temperatures is given as a value. Its couplings of over a twentieth of the strongest join the spins only into chains. The Monte Carlo's figure then rests on what little holds the order together, and on the shape of the sample that was simulated, so it isn't given as a value. Whether and where the real crystal orders would also depend on quantum fluctuations and on the anisotropy, which is left out.", "The remaining notes are on the crystal's structure and ground state.", "The magnetic order is undecided, since the lowest states are too close to rank with confidence."]}, "run_times": {"this_property": ["r²SCAN+U single point, 8 runs (24 atoms, spin-polarised): from 9 s to 41 s (both of those: 3×3×3 k-mesh) on 16 vCPUs, summing to 2.3 min.", "r²SCAN+U single point, 2 runs (24 atoms, 12 k-points, spin-polarised): 30 to 39 s each on 4 vCPUs (Intel Xeon).", "UppASD, classical Heisenberg Monte Carlo temperature scan with the model's ground state (1 spin and 3 couplings per cell, supercells of some thousands of spins): 19 s on 16 vCPUs (Intel Xeon).", "Together these used 46 vCPU-minutes."]}}